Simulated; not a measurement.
{"material": "amorphous Ta₀.₆Ti₀.₄O₂.₃ on InGaAs₂", "family": "amorphous insulators on silicon, germanium and other cubic channels", "design": {"channel": "InGaAs2", "host": "Ta", "guest": "Ti", "share": 0.4, "nitrogen": 0}, "what": "one cell of amorphous Ta₀.₆Ti₀.₄O₂.₃", "formula": "Ta18Ti12O69", "method": "Quenched from the melt with the learned potential PET-MAD, which also gave the vibrations, and relaxed with its cell in r²SCAN (our DFT code). The gap with vibrations is from one snapshot, so its difference from the gap at rest is noisy. A gap is at Γ. It passes over one filled level for every 20 anions, and up to as many empty ones that are spread over fewer than ten atoms. The optical permittivity is from r²SCAN in VASP.", "check_against_measurements": {"summary": "This method failed its check, against internal photoemission from one group on 12 channels and photoemission from seven groups on silicon. Between channels, a change in the insulator's conduction edge over the channel's valence edge was 0.68 eV off (root mean square), where 0.5 was allowed and predicting no change gives 0.70. A change of insulator was 0.69 eV off for electrons, against 0.64, and 0.87 for holes, against 0.92. Without silica, both were about twice as far off as predicting no change. Against internal photoemission, the conduction edges of insulators other than silica lay 0.5 eV too low on silicon, on average, and 0.5 eV too high on germanium. Barriers for holes were 0.7 eV too high on average, and Al₂O₃'s and HfO₂'s on silicon 0.9 to 2.3 eV too high. Nine of the alloy channels weren't compared, SiGe among them. The channel's gap, which the barrier for electrons subtracts, is unchecked, as are the density, the permittivity and the bonds.", "properties": {}}, "caveats": ["By our own rule, a cell is partly crystallised if its cations' strongest Bragg peak is over half a perfect crystal's. Glassy ones have 0.15 to 0.4 of it, and some lie between.", "The hybrid's gaps of these glasses can miss those of real films by about 2 eV either way. Silica's is 9.9 eV against a measured 8.9 (Afanas'ev and Stesmans, 2000)."], "quench_ps": 13.8, "partly_crystallised": false, "density_g_cm3": 5.855, "optical_permittivity_zz": 4.376, "gap_ev": {"r2scan": 3.715, "hse06": 4.892, "dielectric_dependent_pbe0": 5.451, "dielectric_dependent_pbe0_with_vibrations": 5.053}, "cations": {"Ta": {"anions_around": 5.667, "median_bond_angstrom": 1.961}, "Ti": {"anions_around": 5.333, "median_bond_angstrom": 1.895}}, "largest_force_left_ev_angstrom": 0.042, "structure_from_learned_potential": {"lattice_angstrom": [[11.221, 0.0, 0.0], [0.0, 11.221, 0.0], [0.0, 0.0, 11.221]], "sites_fractional": [["O", 0.8822, 0.8917, 0.5647], ["O", 0.4824, 0.0067, 0.7785], ["O", 0.0981, 0.3114, 0.2208], ["Ta", 0.8581, 0.7382, 0.4518], ["Ta", 0.941, 0.0158, 0.4295], ["O", 0.636, 0.3551, 0.0132], ["Ti", 0.4544, 0.5895, 0.2185], ["Ta", 0.7224, 0.8382, 0.6787], ["O", 0.1037, 0.8064, 0.7489], ["O", 0.8303, 0.6615, 0.6247], ["Ti", 0.1975, 0.6778, 0.8204], ["O", 0.2144, 0.3715, 0.7697], ["O", 0.7909, 0.6472, 0.3342], ["Ta", 0.0851, 0.749, 0.1144], ["O", 0.8322, 0.1266, 0.4785], ["O", 0.6909, 0.9143, 0.1239], ["O", 0.2007, 0.8573, 0.1615], ["O", 0.3937, 0.2187, 0.8608], ["O", 0.7532, 0.4118, 0.6726], ["O", 0.4705, 0.9221, 0.2438], ["Ta", 0.1431, 0.4676, 0.6399], ["Ti", 0.154, 0.6352, 0.3819], ["O", 0.4221, 0.8765, 0.4856], ["O", 0.6909, 0.006, 0.6995], ["O", 0.2215, 0.1072, 0.1524], ["O", 0.0433, 0.5346, 0.7858], ["O", 0.3234, 0.5736, 0.3335], ["O", 0.2393, 0.5385, 0.9226], ["Ta", 0.3065, 0.1746, 0.0034], ["O", 0.8923, 0.0357, 0.0152], ["Ti", 0.1738, 0.1935, 0.287], ["O", 0.3465, 0.7187, 0.8592], ["Ta", 0.9156, 0.1744, 0.9071], ["O", 0.842, 0.0719, 0.2636], ["Ta", 0.4094, 0.5817, 0.9509], ["Ti", 0.9655, 0.382, 0.1489], ["Ti", 0.6345, 0.3659, 0.5658], ["O", 0.2716, 0.9318, 0.6515], ["O", 0.6902, 0.3154, 0.2608], ["Ta", 0.3476, 0.4225, 0.4235], ["O", 0.5589, 0.2575, 0.7106], ["O", 0.4734, 0.4107, 0.3075], ["Ti", 0.562, 0.0156, 0.1058], ["Ti", 0.114, 0.4151, 0.9129], ["Ta", 0.7056, 0.5031, 0.0026], ["Ti", 0.3139, 0.9674, 0.2001], ["O", 0.1938, 0.2924, 0.9938], ["O", 0.6206, 0.5244, 0.1786], ["O", 0.106, 0.7217, 0.9582], ["O", 0.5961, 0.1341, 0.2058], ["O", 0.8622, 0.8479, 0.781], ["O", 0.532, 0.7025, 0.3162], ["O", 0.1704, 0.4906, 0.4585], ["O", 0.3945, 0.6803, 0.1016], ["O", 0.9992, 0.3062, 0.8474], ["O", 0.3305, 0.174, 0.6491], ["Ti", 0.2511, 0.92, 0.4876], ["Ta", 0.3262, 0.0484, 0.7534], ["O", 0.2203, 0.6116, 0.6641], ["O", 0.2792, 0.3722, 0.581], ["Ti", 0.5372, 0.3438, 0.1565], ["O", 0.0417, 0.4762, 0.0417], ["O", 0.8278, 0.5023, 0.1224], ["O", 0.6374, 0.0017, 0.3888], ["O", 0.899, 0.869, 0.3451], ["O", 0.81, 0.5236, 0.8712], ["O", 0.6314, 0.2337, 0.4757], ["O", 0.0082, 0.6698, 0.4597], ["O", 0.0542, 0.1131, 0.359], ["O", 0.2104, 0.782, 0.423], ["O", 0.6162, 0.7598, 0.7577], ["O", 0.5824, 0.6054, 0.9542], ["O", 0.0974, 0.6278, 0.2303], ["O", 0.4349, 0.4622, 0.8168], ["O", 0.9784, 0.4425, 0.5978], ["O", 0.9066, 0.2635, 0.0573], ["O", 0.6049, 0.0845, 0.9617], ["Ta", 0.3892, 0.3346, 0.7181], ["Ta", 0.9965, 0.9186, 0.7051], ["O", 0.2319, 0.0568, 0.8927], ["O", 0.6812, 0.7985, 0.503], ["O", 0.4291, 0.4669, 0.0855], ["O", 0.9374, 0.8171, 0.1205], ["Ta", 0.6147, 0.1193, 0.7983], ["O", 0.397, 0.0137, 0.0589], ["Ta", 0.5485, 0.8521, 0.3902], ["Ta", 0.7542, 0.4778, 0.2956], ["O", 0.2893, 0.2806, 0.3666], ["Ta", 0.8732, 0.5202, 0.7095], ["O", 0.9044, 0.4117, 0.3074], ["O", 0.4744, 0.4151, 0.562], ["O", 0.7715, 0.1915, 0.8325], ["O", 0.995, 0.0603, 0.7931], ["Ta", 0.7029, 0.1505, 0.3473], ["O", 0.6895, 0.4664, 0.4517], ["O", 0.076, 0.9754, 0.5427], ["O", 0.2723, 0.0184, 0.3564], ["Ti", 0.8445, 0.9546, 0.1414], ["O", 0.421, 0.2447, 0.1096]]}, "structure_after_r2scan": {"lattice_angstrom": [[11.534, -0.003, -0.357], [-0.003, 10.969, 0.246], [-0.357, 0.246, 11.08]], "sites_fractional": [["O", 0.9052, 0.8833, 0.5798], ["O", 0.4614, 0.0223, 0.739], ["O", 0.0804, 0.2801, 0.2193], ["Ta", 0.8805, 0.7298, 0.4704], ["Ta", 0.9439, 0.0247, 0.4527], ["O", 0.6275, 0.3583, 0.0134], ["Ti", 0.4557, 0.5777, 0.2231], ["Ta", 0.7406, 0.8117, 0.6858], ["O", 0.1171, 0.8465, 0.7634], ["O", 0.8473, 0.6511, 0.6372], ["Ti", 0.1833, 0.692, 0.818], ["O", 0.2028, 0.3774, 0.7565], ["O", 0.8053, 0.6418, 0.3489], ["Ta", 0.0836, 0.7533, 0.1095], ["O", 0.8353, 0.1442, 0.4757], ["O", 0.695, 0.9009, 0.1445], ["O", 0.2141, 0.8449, 0.1491], ["O", 0.3804, 0.2241, 0.8493], ["O", 0.7602, 0.3899, 0.6695], ["O", 0.4806, 0.9064, 0.2369], ["Ta", 0.1422, 0.487, 0.6342], ["Ti", 0.1588, 0.6272, 0.3772], ["O", 0.456, 0.8527, 0.494], ["O", 0.6842, 0.9819, 0.6925], ["O", 0.226, 0.0984, 0.1441], ["O", 0.0523, 0.5502, 0.7863], ["O", 0.3206, 0.5686, 0.3322], ["O", 0.2403, 0.5415, 0.9285], ["Ta", 0.2993, 0.1699, 0.9907], ["O", 0.8577, 0.0543, 0.0296], ["Ti", 0.1751, 0.1685, 0.2866], ["O", 0.3347, 0.7325, 0.859], ["Ta", 0.8947, 0.1901, 0.916], ["O", 0.845, 0.0828, 0.2713], ["Ta", 0.4076, 0.5966, 0.9508], ["Ti", 0.9612, 0.3853, 0.1556], ["Ti", 0.6367, 0.3458, 0.561], ["O", 0.2556, 0.9634, 0.6063], ["O", 0.6844, 0.3119, 0.262], ["Ta", 0.3433, 0.4133, 0.4237], ["O", 0.5558, 0.2561, 0.7164], ["O", 0.4613, 0.4018, 0.3043], ["Ti", 0.5657, 0.0001, 0.1042], ["Ti", 0.1164, 0.4284, 0.9127], ["Ta", 0.6979, 0.5099, 0.0007], ["Ti", 0.3263, 0.9564, 0.1863], ["O", 0.1756, 0.279, 0.9773], ["O", 0.6181, 0.5203, 0.1819], ["O", 0.0871, 0.7177, 0.9537], ["O", 0.598, 0.132, 0.1859], ["O", 0.8675, 0.8518, 0.8015], ["O", 0.5438, 0.6834, 0.3237], ["O", 0.1622, 0.4721, 0.4488], ["O", 0.3983, 0.6836, 0.1042], ["O", 0.9579, 0.3428, 0.8381], ["O", 0.3121, 0.2158, 0.6271], ["Ti", 0.3024, 0.9009, 0.4704], ["Ta", 0.3094, 0.0736, 0.7231], ["O", 0.1999, 0.6459, 0.661], ["O", 0.3114, 0.4602, 0.5944], ["Ti", 0.5343, 0.3383, 0.1516], ["O", 0.043, 0.4709, 0.0431], ["O", 0.8215, 0.5162, 0.1246], ["O", 0.647, 0.9922, 0.3786], ["O", 0.8998, 0.8739, 0.363], ["O", 0.7934, 0.5234, 0.87], ["O", 0.6287, 0.2103, 0.4785], ["O", 0.0277, 0.6637, 0.4678], ["O", 0.0762, 0.0687, 0.369], ["O", 0.2218, 0.7773, 0.4109], ["O", 0.6342, 0.7314, 0.756], ["O", 0.5754, 0.6198, 0.9588], ["O", 0.0883, 0.6232, 0.2275], ["O", 0.4339, 0.4745, 0.821], ["O", 0.9826, 0.4386, 0.6025], ["O", 0.8833, 0.2844, 0.0585], ["O", 0.6008, 0.0449, 0.9436], ["Ta", 0.4003, 0.3505, 0.7155], ["Ta", 0.9916, 0.9453, 0.7373], ["O", 0.2336, 0.0551, 0.8684], ["O", 0.701, 0.7885, 0.505], ["O", 0.4294, 0.4687, 0.0845], ["O", 0.9536, 0.8425, 0.1282], ["Ta", 0.6114, 0.0956, 0.784], ["O", 0.399, 0.0119, 0.0494], ["Ta", 0.5712, 0.8352, 0.3892], ["Ta", 0.7557, 0.4817, 0.298], ["O", 0.275, 0.269, 0.3754], ["Ta", 0.8831, 0.4823, 0.7275], ["O", 0.8997, 0.4034, 0.31], ["O", 0.48, 0.3888, 0.548], ["O", 0.759, 0.1833, 0.8248], ["O", 0.9923, 0.0762, 0.8452], ["Ta", 0.7064, 0.1494, 0.3446], ["O", 0.6858, 0.4547, 0.4474], ["O", 0.0297, 0.0557, 0.6042], ["O", 0.3039, 0.0117, 0.3445], ["Ti", 0.8416, 0.9589, 0.1598], ["O", 0.4134, 0.2455, 0.0944]]}, "run_times": ["r²SCAN and HSE06 on the channel's crystal in our DFT code (8 atoms): 279 s on 16 vCPUs (AMD EPYC).", "melt, quench and vibrations of the glass with PET-MAD, 6 runs (99 atoms): 1,526 to 2,087 s each on 4 vCPUs (AMD EPYC).", "r²SCAN relaxation of the glass in our DFT code, 6 runs (99 atoms): 142 to 1,364 s each on 16 vCPUs (AMD EPYC, Intel Xeon).", "levels of the glass in our DFT code, once with HSE06 and twice with dielectric-dependent PBE0, 6 runs (99 atoms): 264 to 452 s each on 16 vCPUs (AMD EPYC, Intel Xeon).", "melt and quench of the insulator on the channel with PET-MAD, 10 runs (232 atoms): 545 to 1,376 s each on 16 vCPUs (AMD EPYC, Intel Xeon).", "r²SCAN relaxation of the stack in our DFT code, 10 runs (232 atoms): 295 to 600 s each on 16 vCPUs (AMD EPYC, Intel Xeon)."]}